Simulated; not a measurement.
{"formula": "Y3Al5O12", "space_group": "Ia-3d", "property": "the gap and the moments in HISS, a hybrid with two range separations", "method": {"name": "a middle-range hybrid, starting from the crystal as relaxed in r²SCAN", "program": "dft", "run_in": "HISS", "in_general": "HISS has exact exchange only at middle range (Lucero et al., 2012). Spin–orbit coupling and zero-point motion are left out. Allowing for those, in our tests it usually beat HSE06 in main-group semiconductors above 1.5 eV (tetrahedral ones mostly within 0.3), copper and silver halides, and wide-gap ionic crystals, though there it stays too narrow. Narrower gaps were too wide, and transition-metal oxides' by up to 3 eV. The DFT code gives the levels and the moments, and our own scripts find the band edges among them.", "caveats": ["The authors of HISS fitted its three parameters partly to the band gaps of a small set of solids, and this crystal may have been among them."]}, "notes": ["The DFT code calculated the crystal as relaxed in r²SCAN, with no atom moved, in HISS, which has exact exchange only at middle range, on PBE: at most 36%, where two electrons are 0.8 Å apart, and none where they meet or are far apart."], "values": {"band_gap_by_HISS_in_eV": 7.13, "excess_of_the_least_direct_gap_over_the_band_gap_by_HISS_in_eV": 0}, "structure": {"cell": {"a": 12.01}, "sites": [["Y", "24c", 0.125, 0, 0.25], ["Al", "16a", 0, 0, 0], ["Al", "24d", 0.375, 0, 0.25], ["O", "96h", 0.0307, 0.0504, 0.6489]], "relaxed_in": "r²SCAN", "starting_structure": "a measured one from the Crystallography Open Database"}, "notes_on_the_results": {"notes": ["Band gap (HISS): 7.13 eV, direct, at Γ. r²SCAN's own gap is 5.10 eV, and direct."]}, "run_times": {"this_calculation": ["HISS single point with band energies (80 atoms, 2×2×2 k-mesh, bands at 1 k-point): 1.7 min on 32 vCPUs (AMD EPYC)."]}}